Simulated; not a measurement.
{"material": "amorphous Al₇₇Si₁₂B₁₁ oxynitride with 33% N", "family": "silicate glasses and oxynitrides", "design": {"base": "Al", "second": "Si", "second_percent": 12, "third": "B", "third_percent": 11, "fourth": null, "fourth_percent": 0, "nitrogen": 33}, "nominal_atomic_percent": {"Al": 32.92, "B": 4.7, "N": 18.89, "O": 38.36, "Si": 5.13}, "method": "One cell of this glass, which learned potentials quenched from the melt and DFT then relaxed. One cell's values scatter about the glass's. Springs kept the hot anions from pairing. So fast a quench leaves more disorder than a real glass has, and the composition may really crystallise or unmix. VASP then calculated the cells in r²SCAN+rVV10 at one k-point, without spin. A cell counts as relaxed if no force is over 0.15 eV/Å. A learned potential proposes how the ions follow a strain or a field, and directions in which it slides are pinned. That can leave one cell's modulus a fifth too high. The moduli are Voigt's averages, an upper bound. Neighbours are counted within 1.32 times the cation's usual distance to its three nearest anions, and their means are over the cations. The mean bond length averages each kind of bond's median. The formation energy is from the elements' crystals and molecules, whose runs had their own cutoff and k-meshes, with no correction. The electrons' responses are plain r²SCAN's. The spectrum is of independent electrons on a finer mesh, with the empty bands raised by HSE06's shift. Tauc's line is fitted where α is 30,000 to 200,000 per cm, and no gap is given where it ends well below the cells' lowest transitions. The index is at 633 nm, from ε∞ in a finite field, with that spectrum's dispersion.", "check_against_measurements": {"summary": "Against measurements on dense films and bulk glasses of oxides and oxynitrides, this method's mean error, and its root-mean-square error in a change, were: density 1% low and 5% (45 cases); Young's modulus 18% low and 21% (29 cases); index 1% high and 3% (34 cases); dielectric constant κ 3% low and 37% (76 cases); Tauc gap 13% low and 23% (31 cases, and 1 with no value). Over amorphous materials of all sorts, they were 1% high and 2% for 50 bond lengths, and 1% high and 13% for 53 coordination numbers. No formation energy or thermal conductivity was compared.", "properties": {"density": {"bar": "met", "least_change_taken_as_resolved": "12%"}, "Young's modulus": {"bar": "missed, with an error in a change of 21% (23% among films), against a bar of 11% and 64% for predicting no change", "least_change_taken_as_resolved": "26%"}, "refractive index": {"bar": "missed, with an error in a change of 4.1% among films, against a bar of 3.5% and 19% for predicting no change", "least_change_taken_as_resolved": "7%"}, "dielectric constant κ": {"bar": "missed, with an error in a change of 37% (45% among films), against a bar of 15% and 90% for predicting no change", "least_change_taken_as_resolved": "57%"}, "Tauc gap": {"bar": "missed, with an error in a change of 23%, against a bar of 9% and 39% for predicting no change", "least_change_taken_as_resolved": "26%"}, "mean bond length": {"bar": "missed, with an error in a change of 2.7% among films, against a bar of 2% and 22% for predicting no change", "least_change_taken_as_resolved": "4%"}, "mean coordination number": {"bar": "missed, with an error in a change of 13% (15% among films), against a bar of 10% and 69% for predicting no change", "least_change_taken_as_resolved": "17%"}}}, "atoms_in_the_cell": {"Al": 34, "B": 5, "N": 19, "O": 40, "Si": 5}, "density_g_per_cm3": 3.021, "youngs_modulus_gpa": 169.252, "mean_coordination": 4.159, "mean_bond_length_angstrom": 1.783, "formation_energy_ev_per_atom": -2.448, "bulk_modulus_gpa": 115.64, "shear_modulus_gpa": 67.374, "failures": [], "structure_from_the_learned_potential": {"cubic_cell_side_angstrom": 10.439, "positions_angstrom": {"Al": [[5.353, 0.152, 7.281], [9.332, 5.785, 3.633], [3.583, 5.507, 9.686], [8.387, 9.496, 0.331], [3.011, 5.92, 5.648], [2.754, 8.243, 0.408], [9.767, 2.99, 7.294], [2.056, 3.637, 3.626], [7.845, 4.434, 5.901], [5.412, 3.279, 8.066], [6.936, 2.072, 5.546], [10.134, 3.706, 10.345], [0.148, 5.878, 6.433], [4.628, 9.832, 2.447], [8.684, 6.547, 0.602], [8.275, 7.339, 6.131], [1.935, 0.854, 3.541], [7.104, 8.621, 8.55], [7.682, 1.7, 9.305], [6.663, 9.544, 5.141], [1.858, 7.731, 8.001], [4.979, 4.581, 4.605], [3.166, 9.762, 5.419], [9.346, 8.683, 3.351], [5.813, 5.91, 7.366], [4.946, 7.154, 4.192], [2.419, 2.924, 1.193], [9.377, 2.777, 3.759], [2.665, 2.692, 6.101], [5.379, 2.025, 0.819], [3.226, 6.064, 2.345], [0.333, 8.903, 5.98], [7.851, 3.47, 1.554], [3.181, 0.475, 9.761]], "B": [[9.766, 8.026, 8.626], [0.612, 9.67, 10.048], [6.838, 8.724, 2.367], [5.464, 8.47, 0.216], [0.999, 1.078, 6.081]], "N": [[7.141, 0.694, 4.479], [8.077, 9.548, 2.322], [3.147, 4.1, 5.037], [2.982, 9.7, 3.499], [2.048, 7.438, 1.832], [2.324, 0.976, 5.466], [4.325, 9.04, 0.802], [8.636, 7.947, 9.584], [0.537, 8.658, 8.986], [5.878, 0.694, 1.971], [6.015, 3.524, 1.577], [8.644, 1.776, 2.315], [5.934, 8.599, 3.504], [9.875, 7.576, 7.077], [5.046, 5.664, 3.095], [10.005, 10.362, 0.292], [0.628, 2.541, 0.986], [4.895, 6.132, 5.808], [3.024, 7.072, 4.206]], "O": [[9.195, 7.112, 2.444], [4.852, 9.75, 5.764], [0.29, 5.722, 4.692], [6.634, 8.291, 1.056], [4.801, 5.033, 8.55], [3.279, 3.119, 7.69], [4.182, 10.411, 8.473], [2.831, 7.11, 9.375], [8.399, 8.632, 4.943], [6.4, 3.644, 4.88], [5.679, 1.878, 6.843], [0.429, 0.356, 2.782], [1.903, 1.418, 9.004], [7.066, 7.147, 7.363], [1.839, 6.138, 7.011], [0.86, 2.38, 6.582], [3.668, 1.773, 0.455], [7.195, 5.709, 1.078], [8.644, 2.864, 5.417], [8.48, 2.001, 7.826], [4.378, 5.791, 0.774], [2.612, 4.005, 9.986], [2.81, 2.188, 2.839], [6.718, 4.351, 7.29], [9.401, 4.696, 6.93], [9.835, 5.358, 0.216], [6.892, 9.669, 7.064], [8.086, 5.965, 5.007], [2.087, 8.754, 6.503], [5.972, 2.313, 9.472], [0.617, 2.8, 4.042], [8.831, 4.272, 2.907], [1.959, 9.797, 0.03], [8.477, 2.967, 10.364], [7.395, 10.377, 9.608], [0.47, 3.542, 8.695], [5.662, 8.074, 9.375], [0.558, 8.513, 4.163], [2.371, 4.537, 2.173], [0.029, 0.164, 6.123]], "Si": [[5.739, 5.165, 1.598], [10.212, 1.17, 1.499], [7.358, 0.688, 2.807], [2.085, 8.196, 3.328], [2.031, 2.972, 8.809]]}}, "structure_relaxed_by_dft": {"cubic_cell_side_angstrom": 10.351, "positions_angstrom": {"Al": [[5.255, 0.152, 7.212], [9.313, 5.817, 3.552], [3.491, 5.454, 9.624], [8.252, 9.404, 0.343], [3.017, 5.831, 5.616], [2.7, 8.149, 0.435], [9.643, 2.987, 7.118], [2.062, 3.537, 3.608], [7.775, 4.483, 5.856], [5.317, 3.282, 8.013], [7.075, 2.036, 5.772], [10.059, 3.672, 10.245], [0.162, 5.827, 6.372], [4.555, 9.738, 2.454], [8.647, 6.53, 0.6], [8.226, 7.344, 6.034], [1.791, 0.854, 3.523], [7.032, 8.563, 8.463], [7.572, 1.693, 9.152], [6.642, 9.519, 5.097], [1.851, 7.677, 7.927], [5.014, 4.494, 4.583], [3.131, 9.647, 5.357], [9.404, 8.833, 3.253], [5.766, 5.899, 7.373], [4.941, 7.085, 4.203], [2.389, 2.872, 1.178], [9.308, 2.797, 3.685], [2.757, 2.623, 6.069], [5.312, 1.992, 0.808], [3.216, 5.994, 2.37], [0.282, 8.859, 5.936], [7.786, 3.549, 1.467], [3.098, 0.455, 9.643]], "B": [[9.688, 7.954, 8.547], [0.585, 9.596, 9.967], [6.81, 8.662, 2.375], [5.425, 8.318, 0.232], [1.012, 1.106, 6.052]], "N": [[7.133, 0.784, 4.502], [7.989, 9.542, 2.31], [3.174, 4.02, 4.991], [2.904, 9.617, 3.456], [1.984, 7.318, 1.834], [2.321, 0.945, 5.445], [4.3, 8.867, 0.844], [8.553, 7.868, 9.492], [0.537, 8.603, 8.904], [5.777, 0.688, 1.99], [5.952, 3.471, 1.579], [8.536, 1.819, 2.254], [5.913, 8.533, 3.511], [9.805, 7.515, 7.012], [5.057, 5.612, 3.09], [9.863, 10.28, 0.251], [0.607, 2.473, 0.978], [4.882, 6.048, 5.786], [3.03, 6.994, 4.187]], "O": [[9.169, 7.163, 2.379], [4.813, 9.648, 5.698], [0.337, 5.575, 4.636], [6.63, 8.194, 1.053], [4.723, 5.001, 8.509], [3.272, 3.074, 7.677], [4.101, 10.214, 8.403], [2.78, 7.055, 9.314], [8.441, 8.672, 4.902], [6.444, 3.59, 4.925], [5.541, 1.877, 6.803], [0.259, 0.175, 2.774], [1.818, 1.345, 8.841], [7.013, 7.139, 7.252], [1.842, 6.054, 6.974], [0.892, 2.439, 6.493], [3.612, 1.761, 0.379], [7.194, 5.575, 1.052], [8.726, 2.952, 5.366], [8.208, 2.002, 7.536], [4.329, 5.727, 0.779], [2.492, 3.972, 9.902], [2.799, 2.09, 2.785], [6.676, 4.349, 7.293], [9.291, 4.728, 6.933], [9.795, 5.322, 0.223], [6.838, 9.648, 7.007], [8.062, 5.982, 4.913], [2.056, 8.678, 6.444], [5.89, 2.291, 9.392], [0.651, 2.544, 3.913], [8.825, 4.293, 2.83], [1.921, 9.726, 0.101], [8.403, 2.94, 10.185], [7.29, 10.295, 9.503], [0.393, 3.461, 8.593], [5.623, 7.918, 9.296], [0.58, 8.394, 4.175], [2.369, 4.46, 2.172], [0.013, 0.217, 6.115]], "Si": [[5.689, 5.107, 1.59], [10.04, 1.14, 1.468], [7.258, 0.754, 2.826], [2.061, 8.09, 3.318], [1.958, 2.913, 8.714]]}}, "run_times": ["melt and quench on the learned potential PET-MAD-S 1.6 (with VASP's single points, to correct its pressure), 6 runs (96 to 103 atoms): 3,891 to 6,661 s each on 4 vCPUs (AMD EPYC, Intel Xeon).", "r²SCAN+rVV10 relaxation in VASP, 6 runs (96 to 103 atoms): 209 to 370 s each on 16 vCPUs (AMD EPYC, Intel Xeon).", "r²SCAN response to a field in VASP, 4 runs (96 to 103 atoms): 714 to 1,274 s each on 16 vCPUs (AMD EPYC).", "r²SCAN+rVV10 force constants in VASP, 4 runs (96 to 103 atoms): 377 to 816 s each on 16 vCPUs (AMD EPYC).", "r²SCAN+rVV10 elastic constants in VASP, 6 runs (96 to 103 atoms): 508 to 796 s each on 16 vCPUs (AMD EPYC).", "HSE06 levels in VASP, 4 runs (96 to 103 atoms): 74 to 107 s each on 16 vCPUs (AMD EPYC).", "r²SCAN optical spectrum in VASP, 4 runs (96 to 103 atoms): 290 to 489 s each on 16 vCPUs (AMD EPYC)."]}